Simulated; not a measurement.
{"formula": "C13H14FNO7S", "space_group": "P2_1", "property": "Bader charges", "method": {"name": "r²SCAN+rVV10, with Bader's analysis of the density", "program": "our DFT code", "known_error": "In our tests on over 100 crystals, our DFT code's and VASP's mean charges of an element differed by 0.01 e in the median, and by about 0.3 e at most, in perchlorates, where our DFT code's match a calculation with all the electrons."}, "notes": ["Sites are numbered by element in the order of the structure's list, and are given only where an element's atoms differ by 0.05 e or more.", "A Bader charge is not an oxidation state: in a salt it's usually smaller, and in an alloy it also counts how the atoms share the space.", "Our own script averages the atoms' charges, and gives any maximum of the density on a bond between two like atoms of a non-metal or metalloid to those atoms.", "The remaining notes are on the crystal's structure and ground state.", "In a crystal of molecules, the gap in r²SCAN+rVV10 was typically 35 to 45% narrower than by G₀W₀ in our tests."], "values": {"mean_charges_e": {"C": 0.22, "H": 0.35, "O": -1.31, "N": -1.2, "S": 3.36, "F": -0.69}, "charges_of_unlike_sites_e": {"C1": -0.19, "C2": 0.0, "C3": -0.01, "C4": 0.02, "C5": 0.0, "C6": 0.61, "C7": 1.62, "C8": 0.25, "C9": 0.01, "C10": 0.0, "C11": 0.03, "C12": 0.02, "C13": 0.48, "H1": 0.12, "H2": 0.11, "H3": 0.1, "H4": 0.64, "H5": 0.51, "H6": 0.66, "H7": 0.52, "H8": 0.08, "H9": 0.63, "H10": 0.09, "H11": 0.09, "H12": 0.12, "H13": 0.54, "H14": 0.63, "O1": -1.41, "O2": -1.41, "O3": -1.25, "O4": -1.21, "O5": -1.23, "O6": -1.4, "O7": -1.24}, "mean_basin_volumes_Å3": {"C": 9.4, "H": 4.0, "O": 17.0, "N": 13.3, "S": 5.2, "F": 16.3}}, "structure": {"cell": {"a": 6.487, "b": 12.396, "c": 8.456, "beta": 95.93}, "sites": [["C", "2a", 0.0902, 0, 0.1903], ["C", "2a", 0.1032, 0.025, 0.3498], ["C", "2a", 0.1098, 0.893, 0.1405], ["C", "2a", 0.1349, 0.9434, 0.4635], ["C", "2a", 0.1335, 0.8113, 0.2514], ["C", "2a", 0.144, 0.8352, 0.4142], ["C", "2a", 0.1615, 0.9695, 0.6327], ["C", "2a", 0.3264, 0.3948, 0.3718], ["C", "2a", 0.3386, 0.3071, 0.4745], ["C", "2a", 0.3437, 0.4999, 0.4282], ["C", "2a", 0.3665, 0.3246, 0.6374], ["C", "2a", 0.3739, 0.518, 0.5913], ["C", "2a", 0.3837, 0.4298, 0.6919], ["H", "2a", 0.0837, 0.1071, 0.3888], ["H", "2a", 0.1083, 0.8747, 0.015], ["H", "2a", 0.1464, 0.7279, 0.2153], ["H", "2a", 0.172, 0.7869, 0.6253], ["H", "2a", 0.1709, 0.3205, 0.1767], ["H", "2a", 0.1971, 0.0838, 0.7835], ["H", "2a", 0.2546, 0.4441, 0.1379], ["H", "2a", 0.3263, 0.2257, 0.4281], ["H", "2a", 0.289, 0.7182, 0.8828], ["H", "2a", 0.3301, 0.5675, 0.3465], ["H", "2a", 0.3742, 0.2582, 0.721], ["H", "2a", 0.3854, 0.5988, 0.6401], ["H", "2a", 0.4208, 0.3348, 0.161], ["H", "2a", 0.511, 0.6709, 0.9342], ["O", "2a", -0.0011, 0.701, 0.8649], ["O", "2a", 0.1313, 0.5691, 0.0633], ["O", "2a", 0.1716, 0.8994, 0.7375], ["O", "2a", 0.166, 0.7539, 0.5179], ["O", "2a", 0.1784, 0.0732, 0.6651], ["O", "2a", 0.235, 0.1138, 0.9672], ["O", "2a", 0.4347, 0.7237, 0.8665], ["N", "2a", 0.2923, 0.3743, 0.2009], ["S", "2a", 0.0447, 0.1025, 0.0477], ["F", "2a", 0.4096, 0.4467, 0.8502]], "relaxed_in": "r²SCAN+rVV10", "starting_structure": "a measured one from the Crystallography Open Database"}, "ground_state": {"method": "r²SCAN+rVV10", "program": "our DFT code", "energy_above_hull_meV_per_atom": 184, "magnetic_order": "none"}, "notes_on_the_results": {"notes": ["The remaining notes are on the crystal's structure and ground state.", "Its volume ends 6% smaller than in the measured structure from which it began. The calculation leaves out thermal and zero-point expansion."]}, "run_times": {"this_property": ["Our DFT code, r²SCAN+rVV10 single point with Bader charges (74 atoms, 60 k-points): 63 s on 16 vCPUs (Intel Xeon)."]}}